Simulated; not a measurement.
{"formula": "Pt3Ge", "space_group": "Cmcm", "property": "plasma frequency and Fermi velocity", "method": {"name": "r²SCAN", "program": "The DFT code and BoltzTraP2 26.3.1", "known_error": "In our tests on 28 metals, its plasma frequencies missed the measured ones by 13% in the median and were mostly too high, most of all in the magnets Fe and FeSn, at 1.7 and 2.6 times the measured."}, "notes": ["BoltzTraP2 interpolated the bands from 675 irreducible k-points. The sums over the Fermi surface are at 300 K, without spin–orbit coupling. The plasma frequency is Drude's, unscreened. All electrons are taken to have one mean free path λ, which isn't calculated. Correlations that make electrons heavier are left out."], "caution": "The crystal's structure or ground state is in some doubt; see the notes after the results.", "values": {"plasma_frequency_eV": 3.74, "rms_fermi_velocity_1e5_m_per_s": 4.37, "resistivity_times_mean_free_path_1e-16_ohm_m2": 17.3, "lowest_plasma_frequency_eV": 3.21, "highest_plasma_frequency_eV": 4.49, "resistivity_times_mean_free_path_along_best_axis_1e-16_ohm_m2": 12.9, "resistivity_times_mean_free_path_along_worst_axis_1e-16_ohm_m2": 22.0}, "structure": {"cell": {"a": 3.94, "b": 16.541, "c": 3.88}, "sites": [["Pt", "4c", 0, 0.0616, 0.25], ["Pt", "4c", 0, 0.4335, 0.25], ["Pt", "4c", 0, 0.8023, 0.25], ["Ge", "4c", 0, 0.6597, 0.25]], "relaxed_in": "r²SCAN", "starting_structure": "a calculated one from the Alexandria database"}, "ground_state": {"method": "r²SCAN", "program": "dft", "energy_above_hull_meV_per_atom": 78, "magnetic_order": "none"}, "notes_on_the_results": {"notes": ["The plasma frequency is 4.49 eV along a, 3.38 along c and 3.21 along b, with a root mean square of 3.74. On their own k-mesh, these sums have 0.44 states per eV and atom at the Fermi level.", "The resistivity times λ is 12.9 × 10⁻¹⁶ Ω m² along a, 19.8 along c and 22.0 along b, with a harmonic mean of 17.3.", "The remaining notes are on the crystal's structure and ground state.", "Another structure of this formula, one built by analogy with a form of Pt₃Si, in space group C2/m, lies 76 meV per atom below the crystal.", "Another structure of this formula, one from the Materials Project in space group I4/mcm, lies 65 meV per atom below the crystal."]}, "run_times": {"this_property": ["r²SCAN single point with band energies (8 atoms, 360 k-points, bands at 112 k-points): 43 s on 4 vCPUs (Intel Xeon).", "r²SCAN single point with band energies, 4 runs (8 atoms, 360 k-points): from 7 s (bands at 675 k-points) to 16 s (bands at 320 k-points) on 16 vCPUs, summing to 45 s.", "BoltzTraP2, band interpolation and Boltzmann transport, 3 runs (8 atoms, 5 bands): from 4 s (112 irreducible k-points) to 5 s (675 irreducible k-points) on 4 vCPUs (AMD EPYC), summing to 13 s.", "Together these used 16 vCPU-minutes."]}}